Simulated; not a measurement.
{"formula": "TaNiSe3", "space_group": "Ama2", "property": "optical response and colour of a metal", "method": {"name": "r²SCAN+rVV10", "program": "dft", "known_error": "In our tests on 21 metals, its reflectance near 633 nm missed the measured one by 4 percentage points in the median, but by 19 to 28 in copper, TiN and AuAl₂, and in an earlier test by 38 in VN."}, "notes": ["The spectrum is that of independent particles, without local fields or spin–orbit coupling. The free electrons' damping isn't calculated, but taken as 0.1 eV. The transitions between bands are smeared by 0.1 eV, and their lifetimes, which would smooth peaks and dips, are left out.", "A reflectance is a flat surface's at normal incidence, and the colour is that of its mirror reflection in daylight. They and ε are means over polarisations. The film is free-standing and has that mean ε, and the sunlight is AM1.5G. The sphere is far smaller than the wavelength, and a value for a range is a mean over photon energy.", "Local fields would change ε most for light polarised perpendicular to its layers.", "The lowest plasmon is taken as the first energy at which ε₁ rises through zero with an ε₂ under 2, or under 5 if that zero is sharp. The strongest peak of energy loss can lie far higher. Over 8 eV ε₁ often grazes zero, so the plasmon can be many eV wide, and another zero could have counted. Its energy hasn't been tested against measurement."], "structure": {"cell": {"a": 3.49, "b": 21.602, "c": 5.964}, "sites": [["Ni", "4b", 0.25, 0.1319, 0], ["Ta", "4b", 0.25, 0.3359, 0.1672], ["Se", "4b", 0.25, 0.122, 0.3912], ["Se", "4b", 0.25, 0.2327, 0.8649], ["Se", "4b", 0.25, 0.4312, 0.3978]], "relaxed_in": "r²SCAN+rVV10", "starting_structure": "a calculated one from the Alexandria database"}, "values": {"unscreened_plasma_energy_of_free_electrons_eV": 2.08, "least_unscreened_plasma_energy_over_polarisations_eV": 1.13, "polarisation_of_plasmon_and_onset": "along a", "lowest_plasmon_eV": 8.19, "interband_onset_eV": null, "reflectance_percent": {"450 nm": 35, "550 nm": 37, "633 nm": 39, "650 nm": 39}, "permittivity_at_633_nm": {"ε1": 5.5, "ε2": 11}, "interband_ε2": {"0.5 eV": 24, "0.75 eV": 21, "1 eV": 14, "1.25 eV": 11, "1.5 eV": 8.3, "2 eV": 11, "3 eV": 8.1, "5 eV": 5.7}, "colour_CIELAB": {"L*": 68, "a*": 0, "b*": 2, "C*": 2}, "sunlight_absorbed_by_an_opaque_piece_percent": 60, "daylight_through_a_10_nm_film_percent": 40, "width_of_hyperbolic_range_eV": 0.0, "absorption_of_a_small_sphere_in_water_um2_per_um3": {"400 to 700 nm": 16, "700 to 1350 nm": 7.4}, "mean_interband_ε2_from_800_to_2500_nm": 15}, "ground_state": {"method": "r²SCAN+rVV10", "program": "dft", "energy_above_hull_meV_per_atom": 102, "magnetic_order": "none"}, "notes_on_the_results": {"notes": ["The free electrons' plasma energy is 2.08 eV (2.9 along a, 1.1 along b and 1.8 along c). The plasmon is given for light polarised along a, where the crystal conducts best. That polarisation's ε₁ first rises through zero at 1.10 eV, but with an ε₂ of 17 that is too damped to count as a plasmon. The lowest zero that is sharp, or has little loss, is the plasmon at 8.19 eV. By axis, the lowest plasmons are: none under 8 eV (a zero at 1.10 eV is too damped) along a, 7.84 eV (a zero at 0.53 eV is too damped) along b and none under 8 eV (a zero at 0.59 eV is too damped) along c.", "Up to 8 eV, the mean ε₂ of the transitions between bands has local peaks of 11 at 1.9 eV and 8.1 at 3.8 eV. For light polarised along a, the ε₂ of the transitions between bands is already over 1 at 0.3 eV, the lowest energy that is looked at, so no onset is given. A clear window, in which it stays under 1 just above the plasmon, is looked for only where the plasmon lies under 5 eV.", "At 633 nm, by axis, ε is 2.4 + 12i along a, 9.2 + 6.2i along b and 4.8 + 15i along c. Depending on the polarisation, it reflects 43% along a, 31% along b and 44% along c, a contrast of 13 points.", "The absorption of a small sphere of it in water has no strong, clear peak between 0.5 and 5 eV, but rises to 50 μm² per μm³ by 5 eV. The sphere's plasmon needs ε₁ near −3.5 and a small ε₂.", "From 0.53 eV to 1.19 eV, ε₁ is negative for one polarisation and positive for another, and that is the widest of several such stretches. But to count as hyperbolic it has to be larger in size than ε₂ in both, and no such range is 0.05 eV wide. Within that stretch it comes nearest at 0.92 eV, where ε is −7.0 + 24i along a, 5.5 + 8.4i along b and −0.45 + 23i along c."]}, "run_times": {"this_property": ["r²SCAN+rVV10 single point with independent-particle optics (10 atoms, 256 k-points, 64-point k-mesh for the optics, 164 bands, k·p interpolation between the k-points): 2.7 min on 4 vCPUs (Intel Xeon)."]}}